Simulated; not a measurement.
{"formula": "Hf4CoGa3", "space_group": "Pmm2", "property": "magnetic ground state among collinear orders", "method": {"name": "r²SCAN", "program": "dft", "known_error": "On metals of V to Ni other than oxides and halides in our tests, it told rightly whether a magnet has a net moment or is an antiferromagnet in 82 of 96, made strong magnets' net moments 14% too large on average, and gave moments to 13 of 22 that have no magnetic order. Its competing phases and elements may have used any of our builds. Put on one zero, their energies agreed within 0.13 meV per atom in nine of ten, but about one magnetic run in fifty ended in another state."}, "notes": ["The moments are spins alone, and a site's is that within a sphere whose radius is about 0.4 of its atom's shortest bond.", "A label such as Hf1 counts that element's sites, in the structure's order.", "The values with spin–orbit coupling rest on a further run, with no atom moved and the spins started along c. All the others leave it out.", "r²SCAN puts the magnetic metals Cr, Fe and Co too low in energy beside many of their compounds, so one that has been made can seem unstable, most of all where that element is among its competing phases.", "Plain r²SCAN's moments in the antiferromagnetic metals that we tested were about right where the measured ones are large, but 1 to 2 μB too high where those are about 2 μB or less. Plain r²SCAN also gives moments, small or large, to many metals that have no magnetic order."], "caution": "Some of these results are doubtful; see the notes after them.", "structure": {"cell": {"a": 3.707, "b": 3.842, "c": 10.065}, "sites": [["Hf", "1a", 0, 0, 0], ["Hf", "1b", 0, 0.5, 0.3058], ["Hf", "1c", 0.5, 0, 0.5149], ["Hf", "1d", 0.5, 0.5, 0.7955], ["Co", "1a", 0, 0, 0.7434], ["Ga", "1b", 0, 0.5, 0.5808], ["Ga", "1c", 0.5, 0, 0.2358], ["Ga", "1d", 0.5, 0.5, 0.0777]], "relaxed_in": "r²SCAN", "starting_structure": "a calculated one from the Alexandria database"}, "values": {"magnetic_order": "antiferromagnetic", "kind_of_order_is_decided_in_this_method": true, "net_moment_μB_per_formula_unit": 0.0, "site_moments_μB": {"Hf1": [0.08, -0.08], "Co": [1.19, -1.19]}, "with_spin_orbit": {"sizes_of_spin_moments_μB": {"Co": 1.18}}, "without_it_on_the_same_k_points": {"sizes_of_spin_moments_μB": {"Co": 1.2}}, "list_of_orders": [{"order": "the ground state's order (spins opposed in none of the Co–Co pairs at 3.73 Å, all at 3.80 Å and all at 10.05 Å)", "energy_meV_per_magnetic_atom": -26}, {"order": "spins opposed in all of the Co–Co pairs at 3.73 Å, all at 3.80 Å and half at 10.05 Å (0.9 μB on Co)", "energy_meV_per_magnetic_atom": -23}, {"order": "spins opposed in all of the Co–Co pairs at 3.73 Å, all at 3.80 Å and none at 10.05 Å (0.9 μB on Co)", "energy_meV_per_magnetic_atom": -22}, {"order": "spins opposed in all of the Co–Co pairs at 3.73 Å, all at 3.80 Å and all at 10.05 Å (0.9 μB on Co)", "energy_meV_per_magnetic_atom": -21}, {"order": "no moments", "energy_meV_per_magnetic_atom": 0}]}, "ground_state": {"method": "r²SCAN", "program": "dft", "energy_above_hull_meV_per_atom": 71}, "notes_on_the_results": {"notes": ["By their coarse meshes of k-points, the list's energies can be several meV off.", "Spins are parallel out to 3.71 Å, and opposed in all of the Co–Co pairs at 3.84 Å and in all at 5.34 Å. The spins form alternating (011) layers, 3.6 Å apart. Only some starts reach its moments, and DFT often gives such a metal moments that the real one lacks, so this one's may not be real.", "This is the lowest state found from 12 collinear starts. The list's distances and energies, per Co, are from rougher runs with fewer k-points, on the structure relaxed from parallel spins. With the two compared states relaxed and with the full k-points, this state lies 35 meV per Co below the state without moments. The list leaves out further states, from −19.2 up."]}}